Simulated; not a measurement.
{"film": "amorphous In–Ga oxide (In:Ga = 1:1)", "defect": "one added H", "method": "Plane-wave PAW DFT in VASP 6.6.1, with the potentials In_d, Ga_d_GW, Zn, O and H, at 450 eV, in a periodic amorphous cell of about 72 metal atoms, made self-consistent at the one k-point (¼, ¼, ¼). Each run begins with a rough one in PBEsol, which in a charged cell gives a BRMIX warning, as it starts from neutral atoms. Every run is a single point at a structure that r²SCAN relaxed in our DFT code, in a cell that a learned potential had quenched. A defect's structure is a minimum from a search about one site. It needn't be the lowest there, nor its charge the stable one. The cell has one defect for about 100 O, and a uniform background cancels any charge. Its O are matched to the perfect film's by the least movement, which also names any vacant site, and a distance from the defect is from the nearest of that site and its H. r²SCAN and LAK are meta-GGAs, and HSE06 is a screened hybrid. A shift is a core electron's binding energy, as XPS sees it, less its element's mean in the perfect cell. An initial-state shift has no hole, and is that of the depth of r²SCAN's 1s level, for the metals too. A shift with the hole comes from the cost in total energy of taking an electron from one atom's O 1s, In 3d, Ga 2p or Zn 2p shell and out of the cell, while the valence electrons relax, without spin, and the atoms and the other core electrons are held. That cost less the 1s level's depth is set against its mean over eight O, or two atoms of that metal, drawn at random from the perfect cell, and the difference is added to the initial-state shift. A defect's cell is aligned with the perfect one on the levels of the half of the atoms that lie furthest from the defect. The atoms described are any hydroxyl's O, the nearest metal to any H on metal and, where electrons are trapped, the nearby metal or pair of metals whose spheres gain most s electrons in r²SCAN. Beside an H, those must also match the metals that hold the electrons in our DFT code. If that leaves no O or no metal, the most changed one is added, which is that within 4 Å whose 1s level the defect moves most, up or down. In, Ga and Zn count as bonded to O within 2.65, 2.35 and 2.5 Å, and to H within 2.45, 2.2 and 2.25, and H to O within 1.3.", "film's_making": "The film is modelled by 8 cubic, periodic and stoichiometric cells of 180 atoms, with no surface and no hydrogen of their own. A learned potential cooled each from a melt, at 10 K/ps from 1,900 to 700 K, at no pressure. r²SCAN relaxed the cells to zero pressure, though a cube keeps a shear stress of about 1 GPa, and aged them: it put a vacancy (neutral, and +2) or a proton at each O, or a hydride beside each metal atom, relaxed, undid that and relaxed again, and kept any form that was over 0.04 eV lower with no O–O or metal–metal bond. A wider search can still find lower ones. A sputtered or ALD film isn't made so, and its structure may differ.", "known_errors": "An initial-state shift can have the wrong sign beside a defect: in our first 450 or so defects, r²SCAN's hole added 0.4 to 1.0 eV at a hydroxyl, and took 0.3 to 1.0 eV from a metal with trapped electrons, 0.2 ± 0.1 from a hydride's metal and 0.1 ± 0.2 from an O beside a vacancy. Beside a charged defect that was alone, with no free carriers, the shifts would be roughly 0.2 eV higher for each positive charge and lower for each negative one, which can be 100% of them, and that isn't added. The few drawn atoms leave the zero of the shifts with a hole unsure by about 0.04 eV, or 8% of a shift of 0.5 eV. In five defects' cells, a cutoff of 600 eV or four k-points moved r²SCAN's shifts by at most 0.01 eV, or 2% of their mean size. Between gases, such shifts were within about 5% of those of PySCF with all electrons, though each metal had only two or three gases. No larger cell was tried, and no second code has repeated a film.", "lab_check": "Against hydroxyls' measured O 1s shifts in eight crystalline hydroxides and oxyhydroxides, r²SCAN's were 14% (0.16 eV) off on average, mostly too small, which passes our bar of 25%. LAK's and HSE06's were 12% off. In amorphous InGaZnO₄, ZnGa₂O₄ and ZnAl₂O₄, seven separations of O 1s from a metal's line, less the same in that metal's own oxide, were 92% (0.23 eV) off in r²SCAN, which misses that bar, though the sources themselves scatter by 0.1 to 0.3 eV. The shifts of metal–metal bonds in GaSe and InSe had the right sign and were 33% too small, but are too few for a test. No shift at a vacancy or a hydride was checked.", "series": "XPS shifts: added H atoms in amorphous In–Ga oxide (In:Ga = 1:1)", "cell": {"name": "cell 4, site 131", "atoms_with_no_defect": "In36 Ga36 O108", "side_Å": 13.31, "film's_density_g/cm³": 6.02}, "charge": "−1", "hydrogen_is": "H on metal", "atoms_within_4_Å_of_the_defect_or_described_below,_by_their_numbers_in_this_cell,_xyz_in_Å": "H 180: 0.00 0.00 0.00; In 29: -0.68 1.68 -0.23; Ga 54: 0.71 0.43 2.19; O 90: -0.09 -1.26 2.19; O 137: 2.20 -0.41 1.48; O 80: 0.35 2.11 1.68; O 100: -2.60 0.87 0.66; O 103: 0.99 2.26 -1.41; Ga 61: 1.33 -2.21 1.24; O 131: -1.69 1.22 -2.05; O 115: -2.32 -1.83 -0.05; In 35: -2.18 -0.91 1.80; O 132: 1.22 -0.56 -2.79; Ga 48: 2.01 0.99 -2.25; In 10: -0.98 -3.06 -1.02; O 143: 2.26 -2.56 -0.38; In 7: -3.20 -0.02 -1.34; O 117: 0.01 -3.54 0.80; O 105: 3.42 0.46 -1.21; O 121: -1.74 3.51 0.16; O 150: -1.63 0.15 3.58; In 15: 3.80 0.66 0.83", "about_this_form": ["This form came from a search for H on metal, which usually isn't the lowest at this charge: in r²SCAN a hydroxyl beside a metal–metal bond is often lower."], "atoms": [{"line": "O 1s of atom 150", "is": "the most changed O within 4 Å", "neighbours_(and_how_many_O_each_metal_has)": "Ga at 1.82 Å (4 O), In at 2.11 Å (6 O), In at 2.14 Å (5 O)", "from_the_defect_Å": 3.94, "in_the_perfect_film": "Ga at 1.85 Å (4 O), In at 2.15 Å (5 O), In at 2.15 Å (5 O)", "moved_from_there_Å": 0.23, "initial-state_shift_in_r²SCAN_eV": -0.32, "of_which_the_change_from_the_perfect_film_eV": -0.49, "shift_with_the_hole_eV": {"r²SCAN": -0.28, "LAK": -0.3, "HSE06": -0.29}}, {"line": "In 3d of atom 29", "is": "the nearest metal to an H on metal", "neighbours": "O at 2.12, 2.13, 2.15, 2.22 and 2.26 Å; H at 1.83 Å; nearest metal Ga at 3.06 Å", "from_the_defect_Å": 1.83, "in_the_perfect_film": "O at 2.09, 2.09, 2.09, 2.13 and 2.17 Å; nearest metal Ga at 3.21 Å", "moved_from_there_Å": 0.19, "initial-state_shift_in_r²SCAN_eV": -0.72, "of_which_the_change_from_the_perfect_film_eV": -0.72, "shift_with_the_hole_eV": {"r²SCAN": -0.77, "LAK": -0.8, "HSE06": -0.84}}], "other_atoms_within_4_Å": {"columns": "the atom (and its neighbours), its distance from the defect in Å, its initial-state shift in r²SCAN, and the change in that from the perfect film, in eV", "rows": ["Ga 54 (4 O) 2.34 -0.01 -0.12", "O 90 (In2Ga2, was InGa2) 2.53 -0.24 -0.12", "O 137 (In2Ga2) 2.68 -0.23 -0.03", "O 80 (In2Ga) 2.72 -0.01 -0.40", "O 100 (In4) 2.82 -0.22 -0.36", "O 103 (InGa2) 2.84 -0.10 -0.35", "Ga 61 (5 O) 2.86 -0.33 -0.03", "O 131 (In2Ga) 2.92 -0.57 -0.44", "O 115 (In4) 2.96 -0.39 0.00", "In 35 (5 O) 2.97 -0.04 -0.12", "O 132 (In2Ga) 3.10 -0.02 -0.13", "Ga 48 (4 O) 3.17 -0.35 -0.11", "In 10 (4 O) 3.37 -0.04 -0.03", "O 143 (In2Ga) 3.44 -0.19 -0.08", "In 7 (6 O) 3.47 -0.58 -0.08", "O 117 (InGa2) 3.63 -0.12 -0.03", "O 105 (InGa2) 3.66 -0.04 -0.05", "O 121 (In3) 3.92 -0.15 -0.18", "In 15 (5 O) 3.95 0.07 -0.02"]}, "initial-state_shifts_in_r²SCAN_of_the_cell's_108_O": {"mean_change_from_the_perfect_film_of_the_13_within_4_Å_eV": -0.2, "greatest_eV": {"here": 0.97, "at_the_same_sites_in_the_perfect_film": 0.99}, "number_over_+0.8_eV": {"here": 1, "at_the_same_sites_in_the_perfect_film": 1}}, "rough_addition_to_the_shifts_beside_the_defect_if_it_were_alone,_with_no_background_or_free_carriers,_as_a_point_charge_in_the_film's_calculated_static_permittivity_eV": -0.2, "mean_seconds_for_one_hole_on_16_vCPUs,_with_the_last_two_starting_from_r²SCAN's_orbitals": {"the start in PBEsol": 324, "r²SCAN": 454, "LAK": 719, "HSE06": 3321}, "run_times": ["r²SCAN ground state, with core levels and field gradients, in VASP, 2 runs (180 to 181 atoms): 800 to 933 s each on 16 vCPUs (AMD EPYC).", "single points with a core hole in r²SCAN, then LAK, then HSE06, in VASP, 2 runs (181 atoms): 4,542 to 5,101 s each on 16 vCPUs (AMD EPYC).", "LAK ground state, with core levels and field gradients, in VASP (181 atoms): 1,092 s on 16 vCPUs (AMD EPYC).", "HSE06 ground state, with core levels and field gradients, in VASP (181 atoms): 3,467 s on 16 vCPUs (Intel Xeon)."]}